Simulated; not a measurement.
{"formula": "TlAgTe2", "space_group": "I-4m2", "property": "relaxed structure and ground state", "method": {"name": "vdW-DF-cx", "program": "VASP 6.6.1", "in_general": "The crystal is relaxed with density functional theory in VASP, a plane-wave PAW code, using vdW-DF-cx, a nonlocal van der Waals functional, with spin. DFT starts from a learned potential's guess (PET-MAD or PET-OMat) where that lies near the starting structure, and from the starting structure too where the guess goes far. A few collinear magnetic orders are tried wherever a moment survives, and the relaxation keeps the starting symmetry unless such an order lowers it. All this is at 0 K, for perfectly ordered crystals, without zero-point energy, spin–orbit coupling or a Hubbard U. VASP gives the energies, forces and stresses, and our own optimiser moves the atoms and the cell, with the stress corrected for the finite cutoff."}, "caution": "Some of these results are doubtful; see the notes after them.", "structure": {"cell": {"a": 3.379, "c": 19.626}, "sites": [["Tl", "2a", 0, 0, 0], ["Ag", "2c", 0, 0.5, 0.25], ["Te", "4e", 0, 0, 0.3644]], "relaxed_in": "vdW-DF-cx", "starting_structure": "a calculated one from the Materials Project", "before_relaxation": {"space_group": "I-4m2", "cell": {"a": 3.569, "c": 19.01}, "sites": [["Tl", "2a", 0, 0, 0], ["Ag", "2c", 0, 0.5, 0.25], ["Te", "4e", 0, 0, 0.3653]]}}, "values": {"volume_Å3_per_atom": 28.01, "density_g_per_cm3": 8.41, "formation_energy_eV_per_atom": -0.007, "band_gap_eV": 0.0, "magnetic_order": "none"}, "notes_on_the_results": {"notes": ["Relaxed TlAgTe₂: space group I-4m2, 4 atoms in the primitive cell, 28.01 Å³ per atom, 8.41 g/cm³", "Neighbours: Tl has 4 Tl at 3.38 Å and 8 Te at 3.58 Å. Ag has 4 Te at 2.81 Å and 4 Ag at 3.38 Å. Te has 2 Ag at 2.81 Å (74° apart) and 4 Tl at 3.58 Å.", "Formation energy: −0.007 eV per atom, from hcp Tl (space group P6_3/mmc), fcc Ag (space group Fm-3m) and trigonal Te (space group P3_121).", "Magnetism: no moments. No lower state came from starting with parallel spins.", "Band gap (vdW-DF-cx): none, so it is a metal. The density of states at the Fermi level, averaged over about 0.1 eV, is 0.39 per eV per atom."], "on_the_method": {"caveats": ["This structure dates from 1964 and is doubtful: its published cell changes greatly when it is relaxed."]}}, "run_times": {"this_calculation": ["The learned potential PET-MAD, first guess at the structure, which DFT may not use (4 atoms): 10 s on 4 vCPUs (AMD EPYC).", "VASP, vdW-DF-cx single point, 3 runs (4 atoms, light settings): from 20 s (49 k-points, spin-polarised) to 32 s (243 k-points) on 16 vCPUs, summing to 83 s.", "The learned potential PET-OMat, finite-difference Hessian to precondition DFT's relaxation, 2 runs (4 atoms): 6 to 7 s each on 4 vCPUs (AMD EPYC).", "VASP, vdW-DF-cx relaxation, 2 runs (4 atoms): 2.4 min (243 k-points, 7 steps) and 7.0 min (1,125 k-points, 8 steps) on 16 vCPUs (Intel Xeon).", "VASP, vdW-DF-cx single point with band energies (4 atoms, 400 k-points, bands at 106 k-points): 48 s on 16 vCPUs (Intel Xeon).", "Together these used 3.1 vCPU-hours."]}}